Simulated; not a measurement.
{"material": "amorphous Si₆₃Al₃₇ oxynitride with 10% N", "family": "silicate, aluminate and oxynitride glasses", "design": {"Al": 37, "Mg": 0, "Sr": 0, "La": 0, "Y": 0, "Sc": 0, "Ta": 0, "Ti": 0, "nitrogen": 10}, "nominal_atomic_percent": {"Si": 23.09, "Al": 13.56, "O": 57.02, "N": 6.33}, "method": "A learned potential (a NEP fitted to r²SCAN) cooled 16 melts of about 401 atoms from 3860 K at 7 K/ps in LAMMPS. Anions were kept from pairing in the melts, and any percentage of N in the name is of the anions. The densities and neighbours are the potential's, at 300 K, over the 16 that stayed amorphous. The mean coordination counts the anions around a cation, which lie within 2.4 Å of Al and 2.1 Å of Si, or 0.1 Å more for nitrogen. The neighbours are counted in the same way. The rest are means over small cells, which the potential quenched faster. r²SCAN in the DFT code relaxed the atoms without spin, in a cell whose volume the potential had set, and HSE06 was run on the result. A gap lies between a cell's highest filled and lowest empty levels at Γ, so tail and defect states count. The formation energy is from the elements' crystals and O₂ and N₂ molecules, with no correction. The quench is many orders of magnitude faster than any real melt's, and the glass has no hydrogen or pores, so a deposited film may be denser or lighter. This composition may crystallise, unmix or lose nitrogen when it is really melted.", "check_against_measurements": {"summary": "This method's density was compared with 56 measurements on bulk silicate, aluminate and oxynitride glasses, of which 23 were new after the potential's last refit. It was 4% low on average and 11% low at worst, in the only glass with Ta, and a change between two glasses was off by 3.7% (root mean square). Only one glass had Ti, and every one with nitrogen also had Mg, Sr, Sc, Y or La. The number density is the same quantity over the known mean mass, so it has the same errors. No deposited film was compared, and nor was any gap, formation energy or coordination number.", "properties": {"density": {"bar": "met", "least_change_taken_as_resolved": "8%"}, "number density": {"bar": "met", "least_change_taken_as_resolved": "8%"}}}, "density_g_per_cm3": {"mean": 2.528, "standard_error": 0.013}, "atoms_per_nm3": {"mean": 75.545, "standard_error": 0.382}, "mean_coordination": {"mean": 4.093, "standard_error": 0.005}, "formation_energy_ev_per_atom": {"mean": -2.751, "standard_error": 0.003}, "r2scan_gap_ev": {"mean": 4.145, "standard_error": 0.089}, "hse06_gap_ev": {"mean": 5.159, "standard_error": 0.098}, "each_glass_density_g_per_cm3": [2.557, 2.563, 2.473, 2.538, 2.534, 2.529, 2.491, 2.538, 2.511, 2.585, 2.609, 2.464, 2.521, 2.532, 2.411, 2.595], "neighbours": {"Al": {"O": {"number": 3.832, "distance_angstrom": 1.816}, "N": {"number": 0.416, "distance_angstrom": 1.885}}, "Si": {"O": {"number": 3.4, "distance_angstrom": 1.635}, "N": {"number": 0.602, "distance_angstrom": 1.721}}}, "small_cells": {"asked": 6, "relaxed": 6, "with_hse06": 6, "whose_relaxation_ended_early": 0, "with_crystalline_order": 0}, "run_times": ["a learned potential's quench at 7 K/ps in LAMMPS, 4 melts to a run, 4 runs (401 atoms): 5,057 to 5,451 s each on 4 vCPUs (AMD EPYC).", "a learned potential's quench of 6 small cells in LAMMPS (79 atoms): 292 s on 4 vCPUs (AMD EPYC).", "r²SCAN relaxation, 6 runs (79 to 82 atoms): 26 to 85 s each on 16 vCPUs (AMD EPYC).", "r²SCAN single point, 6 runs (79 to 82 atoms): 5 to 9 s each on 16 vCPUs (AMD EPYC, Intel Xeon).", "HSE06 single point, 6 runs (79 to 82 atoms): 13 to 28 s each on 16 vCPUs (AMD EPYC)."]}